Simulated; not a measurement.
{"formula": "RbTl2InBr4", "space_group": "P2/m", "property": "Bader charges", "method": {"name": "r²SCAN+rVV10, with Bader's analysis of the density", "program": "our DFT code", "known_error": "In our tests on over 100 crystals, our DFT code's and VASP's mean charges of an element differed by 0.01 e in the median, and by about 0.3 e at most, in perchlorates, where our DFT code's match a calculation with all the electrons."}, "notes": ["A Bader charge is not an oxidation state: in a salt it's usually smaller, and in an alloy it also counts how the atoms share the space.", "Our own script averages the atoms' charges, and gives any maximum of the density on a bond between two like atoms of a non-metal or metalloid to those atoms.", "The values leave out spin–orbit coupling.", "The remaining notes are on the crystal's structure and ground state.", "Without spin–orbit coupling, the gap in r²SCAN+rVV10 of a halide of Tl or Pb is typically about 10% too narrow.", "With spin–orbit coupling a gap in r²SCAN+rVV10 is usually too narrow, so it needn't be nearer the real one than the gap without."], "values": {"mean_charges_e": {"Rb": 0.83, "Tl": 0.67, "In": 0.72, "Br": -0.72}, "mean_basin_volumes_Å3": {"Rb": 28.3, "Tl": 33.4, "In": 32.7, "Br": 41.5}}, "structure": {"cell": {"a": 8.142, "b": 4.704, "c": 8.143, "beta": 109.45}, "sites": [["Rb", "1a", 0, 0, 0], ["Tl", "1f", 0, 0.5, 0.5], ["Tl", "1g", 0.5, 0, 0.5], ["In", "1e", 0.5, 0.5, 0], ["Br", "2m", 0.2532, 0, 0.7496], ["Br", "2n", 0.2549, 0.5, 0.2533]], "relaxed_in": "r²SCAN+rVV10", "starting_structure": "a calculated one from the Alexandria database"}, "ground_state": {"method": "r²SCAN+rVV10", "program": "our DFT code", "energy_above_hull_meV_per_atom": 45, "magnetic_order": "none"}, "run_times": {"this_property": ["Our DFT code, r²SCAN+rVV10 single point with Bader charges (8 atoms, 120 k-points): 21 s on 4 vCPUs (Intel Xeon)."]}}